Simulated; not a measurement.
{"formula": "Ca10VO4(PO4)5F2", "space_group": "Pm", "property": "band gap under pressure", "method": {"name": "r²SCAN, from cells of slightly less and more volume with the shape and atoms relaxed, at 0 K", "program": "dft", "known_error": "In our tests of r²SCAN on nine mostly stiff crystals without moments, the gap's dE/d ln V was on average 1.0 eV from the measured one and its dE/dP 7 meV per GPa, though a soft crystal's error per GPa can be many times that."}, "notes": ["The remaining notes are on the crystal's structure and ground state.", "In our tests on thirteen oxides of pentavalent V, the gap in r²SCAN was from 13% narrower than the measured one to 30% wider, and more often wider."], "caution": "Some of these results are doubtful; see the notes after them.", "values": {"gap_slope_with_pressure_meV_per_GPa": 11.6, "gap_slope_with_log_volume_eV": -1.05, "least_direct_gap_slope_with_log_volume_eV": -1.09, "hydrostatic_bulk_modulus_GPa": 90.5}, "structure": {"cell": {"a": 9.405, "b": 6.882, "c": 9.417, "beta": 119.63}, "sites": [["Ca", "1a", 0, 0, 0], ["Ca", "1a", 0.2407, 0, 0.5007], ["Ca", "1a", 0.4841, 0, 0.2568], ["Ca", "1b", 0.242, 0.5, 0.0059], ["Ca", "1b", 0.485, 0.5, 0.4987], ["Ca", "1b", 1.002, 0.5, 0.2528], ["Ca", "2c", 0.5713, 0.2522, 0.9161], ["Ca", "2c", 0.9087, 0.2496, 0.5907], ["V", "1a", 0.8439, 0, 0.2226], ["P", "1a", 0.2688, 0, 0.8864], ["P", "1a", 0.6107, 0, 0.6529], ["P", "1b", 0.2123, 0.5, 0.6206], ["P", "1b", 0.6411, 0.5, 0.2822], ["P", "1b", 0.8684, 0.5, 0.8489], ["O", "1a", 0.0824, 0, 0.7736], ["O", "1a", 0.3596, 0, 0.7871], ["O", "1a", 0.6346, 0, 0.1188], ["O", "1a", 0.7068, 0, 0.8419], ["O", "1a", 0.7267, 0, 0.582], ["O", "1a", 0.929, 0, 0.4301], ["O", "1b", 0.1179, 0.5, 0.7163], ["O", "1b", 0.3977, 0.5, 0.7386], ["O", "1b", 0.5701, 0.5, 0.0957], ["O", "1b", 0.7507, 0.5, 0.9174], ["O", "1b", 0.7723, 0.5, 0.6597], ["O", "1b", 0.8306, 0.5, 0.3735], ["O", "2c", 0.1599, 0.3204, 0.5087], ["O", "2c", 0.3223, 0.1804, 0.9976], ["O", "2c", 0.4986, 0.1801, 0.5962], ["O", "2c", 0.5842, 0.3194, 0.3376], ["O", "2c", 0.9058, 0.1939, 0.1572], ["O", "2c", 0.9807, 0.3203, 0.9037], ["F", "1a", 0.2384, 0, 0.2539], ["F", "1b", 0.2446, 0.5, 0.2509]], "relaxed_in": "r²SCAN", "starting_structure": "a calculated one from the Materials Project"}, "ground_state": {"method": "r²SCAN", "program": "dft", "energy_above_hull_meV_per_atom": 2, "band_gap_eV": 4.29, "magnetic_order": "none"}, "notes_on_the_results": {"notes": ["With 2% less and more volume (steps of 0.02 in ln V), and the shape and atoms relaxed, the pressure changes by +1.92 and −1.70 GPa, which is a bulk modulus of 90.5 GPa. Each 1% of volume changes a by 0.40%, b by 0.19% and c by 0.40%, and the angles too.", "The r²SCAN gap changes by +23 meV when squeezed and by −19 meV when stretched, so dE/d ln V is −1.05 eV and dE/dP is 11.6 meV per GPa.", "The least direct gap changes by +24 meV when squeezed and by −20 meV when stretched, so its dE/d ln V is −1.09 eV and its dE/dP is 12.0 meV per GPa.", "Its elastic constants didn't settle whether the structure is mechanically stable, and these results are for it with its symmetry kept."]}, "run_times": {"this_property": ["r²SCAN relaxation in a fixed cell, 9 runs (42 atoms, 80 k-points): from 71 s (1 step) to 2.9 min (5 steps) on 16 vCPUs (Intel Xeon), summing to 20 min.", "r²SCAN single point with band energies, 3 runs (42 atoms, 24 k-points): from 47 s to 73 s (both of those: bands at 45 k-points) on 16 vCPUs (Intel Xeon), summing to 3.0 min.", "Together these used 6.2 vCPU-hours."]}}